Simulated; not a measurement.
{"formula": "Yb4Zr3O12", "space_group": "P1", "property": "relaxed structure and formation energy", "method": {"name": "r²SCAN", "program": "our DFT code", "known_error": "On oxides and halides in our tests, it missed measured formation enthalpies by 0.07 eV per atom and volumes by 1% on average. Its competing phases and elements may have used any of our builds. Put on one zero, their energies agreed within 0.13 meV per atom in nine of ten, but about one magnetic run in fifty ended in another state."}, "notes": ["A learned potential took the relaxation's first steps, and DFT finished it. No distortion of lower symmetry was looked for, except any that an order of spins or orbitals brings, so the crystal may be unstable against one.", "The values with spin–orbit coupling rest on a further run, with no atom moved and the spins started along c. All the others leave it out. In our tests on six compounds, our DFT code and VASP differed by 0.01 eV per atom on average in the coupling's effect on the formation energy.", "The hull is built from a list of measured and predicted phases of these elements, in the same method. Most of those were relaxed by a learned potential and then loosely by DFT, which in a few left the potential's cell as it was.", "In our tests the cohesive energies of 22 transition metals missed by 0.4 eV per atom on average, and a compound carries its elements' errors in proportion.", "A label such as Yb1 counts that element's sites, in the structure's order.", "The formation energy is relative to fcc Yb, ω-Zr (lower in r²SCAN than its usual form) and O₂ molecules.", "r²SCAN binds trivalent Yb too weakly, by about 0.6 eV for each Yb atom beyond its usual error, and divalent YbCl₂ by 0.4, in our tests against measurement. It also puts Yb's filled 4f levels too high, which narrows the gap of a compound of divalent Yb or closes it.", "Its gap is called direct or indirect in the zone of the magnetic cell, which is twice as large as the crystal's primitive cell and folds its bands.", "Beside the open 4f shell of trivalent Ce, Eu or Yb, the gap in r²SCAN usually opens at the 4f levels, and was 4 to 8 times too narrow in our tests on five oxides.", "With spin–orbit coupling a gap in r²SCAN is usually too narrow, so it needn't be nearer the real one than the gap without.", "r²SCAN can choose the wrong magnetic order, or give one to a crystal that really has none."], "caution": "Some of these results are doubtful; see the notes after them.", "structure": {"cell": {"a": 6.32, "b": 6.324, "c": 6.322, "alpha": 98.94, "beta": 99.6, "gamma": 99.3}, "sites": [["Yb", "1a", 0, 0, 0], ["Yb", "1a", 0.0912, 0.5521, 0.253], ["Yb", "1a", 0.5333, 0.2975, 0.1729], ["Yb", "1a", 0.7006, 0.8287, 0.4689], ["Zr", "1a", 0.2527, 0.0811, 0.5531], ["Zr", "1a", 0.3922, 0.6933, 0.8616], ["Zr", "1a", 0.781, 0.3898, 0.7235], ["O", "1a", 0.0739, 0.6012, 0.9019], ["O", "1a", 0.2162, 0.2566, 0.2941], ["O", "1a", 0.3198, 0.7654, 0.5444], ["O", "1a", 0.3366, 0.0099, 0.9305], ["O", "1a", 0.4491, 0.3733, 0.7674], ["O", "1a", 0.4681, 0.6344, 0.1755], ["O", "1a", 0.5721, 0.1267, 0.4635], ["O", "1a", 0.7138, 0.7537, 0.8052], ["O", "1a", 0.8158, 0.5067, 0.4418], ["O", "1a", 0.8189, 0.2784, 0.0282], ["O", "1a", 0.9755, 0.1299, 0.6797], ["O", "1a", 0.9852, 0.8737, 0.2987]], "relaxed_in": "r²SCAN", "before_relaxation": {"source": "a guess, made by putting other elements into another crystal's structure, and relaxing or resizing it with learned potentials", "space_group": "P1", "cell": {"a": 6.313, "b": 6.328, "c": 6.329, "alpha": 98.89, "beta": 99.65, "gamma": 99.28}, "sites": [["Yb", "1a", 0, 0, 0], ["Yb", "1a", 0.0914, 0.553, 0.2528], ["Yb", "1a", 0.5334, 0.2978, 0.173], ["Yb", "1a", 0.6996, 0.8282, 0.4692], ["Zr", "1a", 0.2523, 0.0823, 0.5528], ["Zr", "1a", 0.3917, 0.6934, 0.8617], ["Zr", "1a", 0.7804, 0.3899, 0.7237], ["O", "1a", 0.073, 0.6012, 0.9017], ["O", "1a", 0.2163, 0.2575, 0.2944], ["O", "1a", 0.3195, 0.7664, 0.545], ["O", "1a", 0.3373, 0.0086, 0.9344], ["O", "1a", 0.4479, 0.3723, 0.7689], ["O", "1a", 0.4666, 0.6337, 0.1757], ["O", "1a", 0.573, 0.127, 0.4639], ["O", "1a", 0.7131, 0.7529, 0.8051], ["O", "1a", 0.8153, 0.5075, 0.4419], ["O", "1a", 0.8194, 0.2792, 0.0288], ["O", "1a", 0.9752, 0.128, 0.6809], ["O", "1a", 0.9848, 0.8737, 0.2979]]}}, "values": {"formation_energy_eV_per_atom": -3.622, "energy_above_hull_meV_per_atom": 0, "cohesive_energy_eV_per_atom": 6.74, "band_gap_eV": 0.91, "gap_is_direct": false, "least_direct_gap_eV": 0.92, "density_g_per_cm3": 7.96, "volume_Å3_per_atom": 12.71, "magnetic_order": "antiferromagnetic", "kind_of_order_is_decided_in_this_method": false, "net_moment_μB_per_formula_unit": 0.0, "formation_energy_with_spin_orbit_eV_per_atom": -3.646, "band_gap_with_spin_orbit_eV": 0.69, "dimensions_of_bonding": 3, "is_polar": true, "nearest_neighbours_Å": {"Zr–O": 2.06, "Yb–O": 2.17}, "neighbours": {"Yb1 and Yb3": "7 O (6 at 2.17 to 2.34 and 1 at 2.64 to 2.66 Å)", "Yb2 and Yb4": "7 O at 2.17 to 2.51 Å", "Zr1": "7 O (6 at 2.09 to 2.21 and 1 at 2.48 Å)", "Zr2": "6 O at 2.07 to 2.12 Å [ZrO₆ octahedron, angles 78 to 101°]", "Zr3": "7 O at 2.06 to 2.40 Å", "O1": "2 Zr at 2.07 and 2.13 Å and 2 Yb at 2.28 and 2.64 Å", "O2, O9 and O10": "1 Zr at 2.06 to 2.14 Å and 3 Yb at 2.17 to 2.34 Å", "O3": "2 Zr at 2.10 and 2.12 Å and 2 Yb at 2.24 and 2.51 Å", "O4 and O8": "2 Zr (1 at 2.08 to 2.11 and 1 at 2.40 to 2.48 Å) and 2 Yb at 2.23 to 2.24 Å", "O5": "3 Zr (1 at 2.12, 1 at 2.15 and 1 at 2.17 Å) and 1 Yb at 2.66 Å", "O6": "1 Zr at 2.07 Å and 3 Yb (1 at 2.22, 1 at 2.23 and 1 at 2.50 Å)", "O7": "2 Yb at 2.17 and 2.27 Å and 2 Zr at 2.17 and 2.22 Å", "O11": "2 Zr at 2.09 and 2.22 Å and 2 Yb at 2.29 and 2.41 Å", "O12": "3 Yb (1 at 2.17, 1 at 2.23 and 1 at 2.25 Å) and 1 Zr at 2.21 Å"}, "shortest_distances_of_other_pairs_Å": {"Yb–Zr": 3.48, "Yb–Yb": 3.48, "Zr–Zr": 3.49}, "lowest_mixture_of_other_formulas": [{"formula": "Yb2Zr4O11", "space_group": "Cm", "share_of_atoms": 0.671, "formation_energy_eV_per_atom": -3.684, "structure_is_by_analogy": true}, {"formula": "Yb2O3", "space_group": "Ia-3", "share_of_atoms": 0.329, "formation_energy_eV_per_atom": -3.469, "structure_is_from": "the Materials Project"}], "energy_above_that_mixture_meV_per_atom": -9}, "notes_on_the_results": {"notes": ["The lowest orders that were compared lie within 1 meV per magnetic atom of each other, so in this method the crystal would order only below about 10 K, if at all, unless other pairs of spins couple more strongly.", "Through their 7 O, Yb1, Yb3 and Yb4 each share edges with 4 Yb and 5 Zr, and corners with 2 Yb and 1 Zr. Through its 7 O, Yb2 shares edges with 6 Yb and 3 Zr, and corners with 3 Zr. Through their 7 O, Zr1 and Zr3 each share edges with 7 Yb and 2 Zr, and corners with 1 Yb and 2 Zr. Through its 6 O, Zr2 shares edges with 4 Yb and 2 Zr, and corners with 4 Yb and 2 Zr (Zr–O–Zr 133 to 138°).", "Another structure of this formula, one built by analogy with a form of Tm₄Zr₃O₁₂, in space group P-1, lies 1 meV per atom below the crystal, which counts as a tie, and has nearly the same volume.", "The relaxed crystal is itself among the listed phases, one built by analogy with a form of Y₄Zr₃O₁₂.", "The magnetic order is undecided, since the lowest states are too close to rank with confidence.", "Its band edges weren't searched for again with spin–orbit coupling, so its gap with that may be too wide."]}, "run_times": {"relaxation_and_ground_state": ["The learned potential PET-MAD, first guess at the structure, which DFT may not use (19 atoms): 18 s on 4 vCPUs (AMD EPYC).", "Our DFT code, r²SCAN single point, 44 runs (spin-polarised): from 11 s (19 atoms, 54 k-points, light settings) to 2.6 min (38 atoms, 84 k-points) on 16 vCPUs, summing to 30 min.", "Our DFT code, r²SCAN single point (19 atoms, 54 k-points, light settings): 34 s on 4 vCPUs (Intel Xeon).", "Our DFT code, r²SCAN relaxation (19 atoms, 96 k-points, spin-polarised, 6 steps): 84 s on 16 vCPUs (Intel Xeon).", "Our DFT code, r²SCAN single point with band energies, 4 runs (38 atoms, spin-polarised): from 46 s (32 k-points, bands at 14 k-points) to 3.5 min (84 k-points, bands at 61 k-points) on 16 vCPUs, summing to 9.5 min.", "Our DFT code, r²SCAN+SOC single point with band energies (38 atoms, 32 k-points, bands at 14 k-points): 4.2 min on 16 vCPUs (Intel Xeon).", "Together these used 12 vCPU-hours."]}}